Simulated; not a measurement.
{"material": "amorphous Al₅₂Si₃₅Ta₁₃ oxide", "nominal_atomic_percent": {"Al": 18.54, "O": 64.35, "Si": 12.48, "Ta": 4.63}, "how_its_cells_were_made": "The learned potential PET-MAD-S 1.6 cooled 6 melts of about 100 atoms (starting temperature 3500 to 4500 K) at 77 to 99 K/ps, with its pressure corrected to DFT's, to 45% of their starting temperature, and then to 300 K in a few ps. VASP, in r²SCAN+rVV10 without spin, then relaxed each glass's atoms and volume at 0 K. Springs kept the hot anions from pairing. So fast a quench leaves more disorder than a real glass has, and the composition may really crystallise or unmix.", "cell": "Number 3 of 6. One cell's values scatter about the glass's.", "atoms_in_the_cell": {"Al": 19, "O": 65, "Si": 12, "Ta": 5}, "structure": {"method": "A learned potential's quench, last relaxed in r²SCAN+rVV10 by our DFT code.", "cubic_cell_side_angstrom": 10.812, "positions_angstrom": {"Al": [[4.71, 7.5, 8.55], [9.07, 7.72, 10.38], [5.66, 6.3, 10.78], [0.02, 9.55, 8.82], [0.1, 4.24, 6.46], [8.75, 2.51, 8.02], [9.4, 7.04, 5.49], [7.84, 1.21, 10.69], [2.77, 5.11, 0.74], [5.22, 3.28, 0.41], [6.21, 4.85, 7.83], [3.02, 6.43, 3.53], [6.39, 7.43, 6.07], [3.88, 2.12, 2.37], [3.36, 8.13, 0.78], [7.58, 0.42, 3.65], [5.17, 4.69, 5.45], [4.19, 2.41, 7.66], [0.93, 1.97, 8.44]], "O": [[7.04, 3.0, 0.13], [10.31, 6.48, 10.24], [8.14, 7.93, 6.41], [2.15, 8.99, 10.56], [1.14, 0.15, 9.01], [7.17, 10.18, 7.45], [8.1, 8.15, 9.04], [2.7, 3.25, 1.29], [1.8, 5.18, 3.58], [9.14, 0.02, 4.35], [6.47, 5.66, 6.28], [9.93, 4.21, 3.59], [2.21, 5.8, 10.07], [5.89, 3.3, 4.74], [4.26, 9.61, 4.65], [4.57, 4.89, 0.29], [7.85, 1.88, 6.71], [10.43, 2.87, 7.57], [5.54, 8.23, 7.28], [0.54, 8.0, 8.28], [6.25, 7.69, 4.37], [8.63, 6.73, 3.85], [5.21, 3.37, 2.27], [1.22, 2.75, 9.95], [2.36, 2.13, 7.32], [9.33, 5.81, 1.67], [7.37, 5.66, 10.68], [1.94, 10.55, 3.94], [9.48, 4.05, 10.58], [1.33, 5.02, 7.38], [3.57, 9.28, 2.07], [10.59, 9.68, 2.38], [5.38, 1.16, 7.49], [6.39, 0.37, 5.16], [4.59, 7.74, 10.35], [2.45, 2.33, 3.58], [4.82, 3.95, 7.09], [8.92, 1.58, 9.42], [0.34, 2.36, 1.79], [3.81, 1.18, 5.6], [4.66, 2.55, 9.44], [10.49, 8.35, 5.05], [0.86, 4.85, 1.23], [0.57, 0.41, 5.8], [9.81, 5.49, 6.06], [7.37, 4.62, 2.98], [6.06, 7.14, 1.57], [3.73, 0.03, 9.56], [9.63, 9.86, 7.65], [8.6, 8.35, 1.22], [7.43, 1.99, 2.99], [5.6, 6.0, 8.93], [0.82, 3.16, 5.17], [4.76, 0.91, 3.21], [4.59, 1.58, 0.77], [2.34, 7.95, 4.01], [7.67, 3.99, 8.57], [7.04, 9.78, 2.85], [6.38, 0.43, 10.13], [3.16, 7.18, 7.84], [10.14, 9.3, 10.47], [4.22, 5.7, 4.5], [1.98, 0.73, 0.63], [8.71, 0.29, 1.09], [3.09, 6.59, 1.71]], "Si": [[6.5, 3.26, 3.27], [1.46, 2.28, 0.63], [7.91, 4.22, 10.24], [4.91, 1.0, 10.08], [9.54, 9.74, 1.14], [4.81, 0.3, 4.66], [8.83, 5.27, 3.08], [3.05, 9.32, 3.59], [6.74, 0.74, 6.8], [8.26, 9.03, 7.69], [10.3, 5.28, 0.49], [2.28, 10.54, 10.2]], "Ta": [[1.62, 6.49, 8.47], [1.96, 1.54, 5.35], [0.9, 3.69, 3.14], [10.77, 9.98, 4.3], [7.14, 7.94, 2.79]]}}, "density": {"method": "The volume that VASP's r²SCAN+rVV10 gave after the learned potential's quench.", "known_error": "It was 4% from the measured density (root mean square) in 45 oxide glasses and dense films.", "g_per_cm3": 3.67}, "thermal_conductivity": {"method": "Calculated by the harmonic theory of Allen and Feldman, in r²SCAN+rVV10 without spin, by our plane-wave PAW DFT code. That relaxed the cell's atoms again at its volume, to 0.003 eV/Å, and found its force constants by perturbation theory, at 500 eV and Γ. They were interpolated to 4×4×4 wavevectors, with the long-ranged forces of the Born charges. A mode's diffusivity sums its couplings to the others by the heat flux, and we gave that sum's delta function a Gaussian's standard deviation of 1.4 meV, which is four spacings of the lower half of the modes. The modes have Bose–Einstein statistics, and the structure is frozen at every temperature. Anharmonicity, the long free paths of sound waves, any electrons' heat and a film's interfaces are left out.", "known_error": "It usually reads low, and it failed its check on films. For about 55 bulk oxide glasses at room temperature, it gave a median 0.8 of the measured value, and 0.65 to 1.1 for eight in ten. About a quarter of those were measured as diffusivities, which we multiplied by our own heat capacities. For 19 oxide and nitride films the median was 0.8 too, but that range was 0.5 to 1.6, and it predicted the changes between one laboratory's films no better than assuming none. In–Zn and In–Ga–Zn oxides read 0.45 to 0.75, and no oxide of Hf or Zr could be checked. Other temperatures are nearly unchecked, and the cold values can be much lower still, as Si₃N₄'s was at 100 K.", "at_300_k_w_per_m_k": 0.922, "along_x_y_and_z_at_300_k_w_per_m_k": [0.913, 0.901, 0.953], "by_temperature_w_per_m_k": {"100 K": 0.431, "150 K": 0.619, "200 K": 0.753, "250 K": 0.85, "300 K": 0.922, "400 K": 1.02, "500 K": 1.08, "600 K": 1.11}}, "dielectric_response": {"method": "Perturbation theory in r²SCAN+rVV10 by our DFT code, on a shifted 2×2×2 mesh, with the ions' part from the harmonic modes at Γ. One soft mode can dominate that part in a cell.", "known_error": "These weren't themselves checked against measurements. In 356 oxide cells both constants were a median 2% above those of a method in VASP, whose static constant erred by about 25% against measured oxides. That one was 1.6 to 1.8 times too high for five of nine films with much La or Zr, and only 0.4 to 0.6 of the four highest measured constants, those of Nb₂O₅, SrTa₂O₆, LaLuO₃ and a bismuth borate.", "electronic_dielectric_constant": 2.78, "static_dielectric_constant": 7.82, "mean_born_charges_e": {"Al": 2.88, "O": -1.8, "Si": 3.24, "Ta": 4.63}}, "run_times": ["r²SCAN+rVV10 relaxation, perturbation theory with a field and Allen–Feldman sums in our DFT code (101 atoms): 373 s on 16 vCPUs (AMD EPYC)."]}